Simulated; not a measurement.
{"property": "core-level binding energies and their shifts (XPS)", "surface": "hydroxylated α-Al₂O₃(0001), with 15.3 bridging OH per nm²", "species": "What this step leaves on the surface.", "step": "Surface group's replacement, on hydroxylated α-Al₂O₃(0001), with 15.3 bridging OH per nm²: CF₃COOH replaces a surface OH with O₂CCF₃, releasing H₂O", "equation": "OH* + CF₃COOH → O₂CCF₃* + H₂O", "notation": "A star marks what is bound to the surface.", "molecules": ["CF₃COOH, trifluoroacetic acid", "H₂O, water"], "structure_from": "r²SCAN+rVV10 in our DFT code relaxed it, after a search with a learned potential. In that functional the step's energy is -0.31 eV, where a negative one is downhill. That doesn't show that the step occurs, and the product may have lower forms.", "series": ["Core levels after a step on several surfaces: CF₃COOH replaces a surface OH with O₂CCF₃, releasing H₂O, changing the surface", "Core levels after a step on hydroxylated α-Al₂O₃(0001), with 15.3 bridging OH per nm²: HY replaces a surface OH with Y, releasing H₂O, changing the molecule HY"], "slab": "The slab was cut from the bulk crystal, with 4 Al–O₃–Al layers, of which the lowest is held. Each outer Al was replaced by three H. Its back is bare and relaxed. Here its cell has 49 Al, 85 O, 20 H, 2 C and 3 F in all, on 1.37 nm², which makes 0.73 of the added species per nm².", "definition": "A binding energy is the energy that takes one electron out of that atom's core shell, with the other electrons relaxed and the nuclei held, as in the main line of an X-ray photoelectron spectrum (XPS). It counts from the clean face's vacuum level, with the substrate's own lines held where they are on the clean face, as spectra are aligned in practice. A measured spectrum counts from the sample's Fermi level, and so lies several eV lower, so it's the distances between the lines here, the substrate's included, that compare with one. A shift is this line less the other, so that a positive one is a higher binding energy. Its initial-state part is the change in the depth of the shell's Kohn–Sham level without a hole, and its final-state part is the rest, which is negative where the hole is better screened. Satellites, multiplets and vibrations are left out.", "method": "Plane-wave PAW DFT in VASP 6.6.1, in r²SCAN, HSE06 and PBEsol, all on that one structure, with a cutoff of 450 eV, real-space projectors, Gaussian smearing of 0.05 eV, the Γ point, and the Coulomb kernel cut off across the vacuum. The PAW files are Al_GW, O, H, C and F. Each energy is the difference of two self-consistent total energies, with and without the hole (ΔSCF). The hole is spherical and has no spin, and the rest of the core is frozen. The runs have no spin. The electron leaves the slab. Our own classical correction turns the thin slab, with a hole in every cell, into a thick solid with one hole. It treats the hole as a charge in a layered dielectric (after Komsa and Pasquarello, Phys. Rev. Lett. 110, 095505, 2013), whose permittivity is the slab's own answer to a field in r²SCAN. With a hole the bands' fillings are held, with few or no empty bands, so VASP's warnings of too few bands and of their order are expected. The energy is minimised until a step gains under 3 meV, or for at most 16 steps (twice, if those still gain over 30), in PBEsol from the ground state's orbitals, and then in each other functional from the last one's. That aims at the state which grows out of the ground state, though where the hole pulls an empty level down, electrons can drift into it. Charges are Bader's, from critic2, and count the hole's own. They're only a rough guide to a shift, since a hole makes its atom's basin swell, and the border between two atoms of one element moves easily. So a species' gain of Bader electrons overstates what the hole draws from the slab, most of all where its atom is bonded to the surface. A bond here is a distance within about 0.4 Å of the sum of two covalent radii.", "scale": "The calculation gives only differences, so each functional is made to match one measured line of each element, which no shift depends on: O 1s at 539.9 eV in H2O gas (as given by Ozaki et al., 2016); F 1s at 694.31 eV in HF gas (as given by Beach, 1985); C 1s at 290.84 eV in CH4 gas (as given by Wang and Chong, 2025); Al 2p3/2 at 72.7 eV from the Fermi level in aluminium (as given by Preobrajenski et al., 2021), with HSE06 made to match r²SCAN on AlCl3 gas instead. ", "known_errors": "Our lab check was on OH, water and small molecules on oxides, half of them on TiO₂. r²SCAN missed 14 measured shifts between two lines of one element in one sample by 0.30 eV on average, or 11% of their mean size (HSE06 by 0.31 eV and PBEsol by 0.29 eV), and by 1.1 at most, and had the right sign in 14 of the 14 of 0.2 eV or more. It missed 4 distances between lines of unlike elements by 0.34 eV on average, or 0.16% (HSE06 by 0.26 eV and PBEsol by 0.53 eV), and by 0.5 at most. That met our own marks. It had no case like this one, with such a species on this sort of substrate, so these values' errors may be larger. The scale of Al is set in a metallic crystal, and carries over to other materials less well. On such scales r²SCAN's binding energies of gases were off from measurements by -0.1 to +0.1 eV for Sn, -1.2 to -0.3 eV for Ti, -1.1 to -0.3 eV for Cr, +0.3 to +0.4 eV for Fe and +0.2 to +0.9 eV for Co (at most 0.3%), and no other element was tested. A distance between such a line and another element's has that error too, and shifts between like compounds should be surer. On the molecules by which we chose the PAW files, r²SCAN's shifts differed on average from those of all-electron PySCF, whose whole core relaxes, by 0.03 eV for O (2%; 8 molecules; 0.05 eV in the final-state part alone), 0.03 eV for F (3%; 8 molecules; 0.01 eV in the final-state part alone), 0.05 eV for C (1%; 10 molecules; 0.03 eV in the final-state part alone) and 0.15 eV for Al (6%; 6 molecules; 0.09 eV in the final-state part alone). In tests on a few insulators and semiconductors, a line moved by 0.03 eV on average and 0.16 at most with the holes twice as far apart, at the same coverage (21 holes, in PBEsol); by 0.03 eV on average and 0.10 at most with a thicker slab (9 holes, in PBEsol); by 0.01 eV on average and 0.08 at most with a finer k-mesh (15 holes, in PBEsol); by 0.03 eV on average and 0.13 at most with a cutoff of 600 eV and exact projectors (9 holes, in r²SCAN). Between our thin slabs of one compound, the distance of the substrate's own lines from each other varies by up to about 0.4 eV (0.7 in SrTiO₃). No shift of a surface species from a free molecule was checked against measurements, and such a one also has the error of the face's vacuum level. The lines are for this coverage, and include the field of the species in the other cells. In three PBEsol tests outside metals, a quarter of the coverage moved a line by 0.14 to 0.37 eV, or 14 to 27% of the species' change to the vacuum level. A line also depends on its structure: bonds 0.02 Å shorter moved one molecule's Hf 4f by 0.22 eV.", "substrate": {"about": "Its own lines are of a hole on one atom near the clean slab's middle, which is only 4 Å under its outermost atoms, moved by their initial-state shifts to the mean of that element's atoms there.", "binding_energy_eV": {"Al 2p3/2": {"r²SCAN": 77.52, "HSE06": 77.42, "PBEsol": 77.28}, "O 1s": {"r²SCAN": 534.24, "HSE06": 534.16, "PBEsol": 534.34}}, "standard_deviation_of_those_atoms'_levels_in_r²SCAN_eV": {"Al": 0.13, "O": 0.04}, "electronic_permittivity_in_the_slab's_middle_in_r²SCAN": 3.1, "change_of_the_vacuum_level_from_the_clean_face's_in_r²SCAN_eV": 0.77}, "lines": [{"line": "O 1s", "atom": "O1", "which_is": "O in C2F3O2, bonded to C, and to Al of the surface", "atoms_like_it_with_itself": 1, "bond_lengths_ang": {"C": [1.29], "surface Al": [1.9]}, "height_over_the_clean_face's_outermost_heavy_atom_ang": 0.3, "binding_energy_eV": {"r²SCAN": 536.78, "HSE06": 536.68, "PBEsol": 536.79}, "shifts": [{"from": "the substrate's own line", "eV": {"r²SCAN": 2.54, "HSE06": 2.53, "PBEsol": 2.45}, "initial-state_part_in_r²SCAN_eV": 2.1, "final-state_part_in_r²SCAN_eV": 0.44}, {"from": "free CF3COOH's O bonded to C", "eV": {"r²SCAN": -2.68, "HSE06": -2.81, "PBEsol": -2.69}, "initial-state_part_in_r²SCAN_eV": -1.11, "final-state_part_in_r²SCAN_eV": -1.57}], "in_r²SCAN": {"bader_charge_without_and_with_the_hole_e": [-1.35, -0.78], "species'_gain_of_bader_electrons_with_the_hole": 0.14, "correction_for_the_hole's_images_already_included_eV": 2.31}}, {"line": "F 1s", "atom": "F2", "which_is": "F in C2F3O2, bonded to C", "atoms_like_it_with_itself": 3, "bond_lengths_ang": {"C": [1.35]}, "hydrogen_bonds": ["accepted from O, 2.08 Å from the H"], "height_over_the_clean_face's_outermost_heavy_atom_ang": 2.5, "binding_energy_eV": {"r²SCAN": 692.52, "HSE06": 692.54, "PBEsol": 692.47}, "shifts": [{"from": "free CF3COOH's F bonded to C", "eV": {"r²SCAN": -2.05, "HSE06": -2.08, "PBEsol": -2.07}, "initial-state_part_in_r²SCAN_eV": -0.91, "final-state_part_in_r²SCAN_eV": -1.14}], "in_r²SCAN": {"bader_charge_without_and_with_the_hole_e": [-0.67, 0.06], "species'_gain_of_bader_electrons_with_the_hole": 0.08, "range_of_the_like_atoms'_initial-state_shifts_from_this_one_eV": [-0.24, 0.01], "correction_for_the_hole's_images_already_included_eV": 2.53}}, {"line": "C 1s", "atom": "C3", "which_is": "C in C2F3O2, bonded to 2 O and C", "atoms_like_it_with_itself": 1, "bond_lengths_ang": {"O": [1.22, 1.29], "C": [1.57]}, "height_over_the_clean_face's_outermost_heavy_atom_ang": 1.6, "rerun": "So r²SCAN and HSE06 were run again from r²SCAN's own ground state, which stops sooner, with less of that transfer, and those are the values here. Where a transfer is real, the first value may be the better one. PBEsol's correction for the images takes the new dipole too. At first r²SCAN gave 293.18 eV.", "doubt": "Its energy was slow to settle, probably as electrons drifted into a level that the hole pulls down. So every functional's value may include some or all of that transfer, and a measured line may be split, or lie higher. ", "binding_energy_eV": {"r²SCAN": 293.4, "HSE06": 293.68, "PBEsol": 293.16}, "shifts": [{"from": "free CF3COOH's C bonded to 2 O and C", "eV": {"r²SCAN": -3.0, "HSE06": -2.97, "PBEsol": -3.08}, "initial-state_part_in_r²SCAN_eV": -1.4, "final-state_part_in_r²SCAN_eV": -1.6}], "in_r²SCAN": {"bader_charge_without_and_with_the_hole_e": [1.79, 0.59], "species'_gain_of_bader_electrons_with_the_hole": 0.26, "correction_for_the_hole's_images_already_included_eV": 2.35}}, {"line": "O 1s", "atom": "O4", "which_is": "O in C2F3O2, bonded to C", "atoms_like_it_with_itself": 1, "bond_lengths_ang": {"C": [1.22]}, "hydrogen_bonds": ["accepted from O, 1.68 Å from the H"], "height_over_the_clean_face's_outermost_heavy_atom_ang": 2.1, "doubt": "Its energy was slow to settle, probably as electrons drifted into a level that the hole pulls down. So every functional's value may include some or all of that transfer, and a measured line may be split, or lie higher. ", "binding_energy_eV": {"r²SCAN": 536.35, "HSE06": 536.33, "PBEsol": 536.36}, "shifts": [{"from": "the substrate's own line", "eV": {"r²SCAN": 2.11, "HSE06": 2.17, "PBEsol": 2.02}, "initial-state_part_in_r²SCAN_eV": 1.58, "final-state_part_in_r²SCAN_eV": 0.53}, {"from": "free CF3COOH's O bonded to C", "eV": {"r²SCAN": -3.11, "HSE06": -3.17, "PBEsol": -3.12}, "initial-state_part_in_r²SCAN_eV": -1.64, "final-state_part_in_r²SCAN_eV": -1.47}], "in_r²SCAN": {"bader_charge_without_and_with_the_hole_e": [-1.17, -0.68], "species'_gain_of_bader_electrons_with_the_hole": 0.17, "correction_for_the_hole's_images_already_included_eV": 2.4}}, {"line": "C 1s", "atom": "C5", "which_is": "C in C2F3O2, bonded to 3 F and C", "atoms_like_it_with_itself": 1, "bond_lengths_ang": {"F": [1.33, 1.35, 1.35], "C": [1.57]}, "height_over_the_clean_face's_outermost_heavy_atom_ang": 2.6, "binding_energy_eV": {"r²SCAN": 296.84, "HSE06": 297.09, "PBEsol": 296.62}, "shifts": [{"from": "free CF3COOH's C bonded to 3 F and C", "eV": {"r²SCAN": -2.3, "HSE06": -2.29, "PBEsol": -2.3}, "initial-state_part_in_r²SCAN_eV": -1.13, "final-state_part_in_r²SCAN_eV": -1.17}], "in_r²SCAN": {"bader_charge_without_and_with_the_hole_e": [1.84, 0.94], "species'_gain_of_bader_electrons_with_the_hole": 0.11, "correction_for_the_hole's_images_already_included_eV": 2.53}}, {"line": "Al 2p3/2", "atom": "Al6", "which_is": "surface Al bonded to 5 O, and to O of the species", "atoms_like_it_with_itself": 1, "bond_lengths_ang": {"O": [1.8, 1.8, 1.92, 1.92, 1.94], "species O": [1.9]}, "height_over_the_clean_face's_outermost_heavy_atom_ang": -0.9, "binding_energy_eV": {"r²SCAN": 77.78, "HSE06": 77.68, "PBEsol": 77.53}, "shifts": [{"from": "the substrate's own line", "eV": {"r²SCAN": 0.26, "HSE06": 0.26, "PBEsol": 0.25}, "initial-state_part_in_r²SCAN_eV": 0.08, "final-state_part_in_r²SCAN_eV": 0.18}], "in_r²SCAN": {"bader_charge_without_and_with_the_hole_e": [2.51, 3.0], "correction_for_the_hole's_images_already_included_eV": 2.13}}, {"line": "Al 2p3/2", "atom": "Al7", "which_is": "surface Al bonded to 5 O", "atoms_like_it_with_itself": 1, "bond_lengths_ang": {"O": [1.83, 1.87, 1.87, 1.87, 1.89]}, "height_over_the_clean_face's_outermost_heavy_atom_ang": -1.3, "binding_energy_eV": {"r²SCAN": 77.92, "HSE06": 77.84, "PBEsol": 77.68}, "shifts": [{"from": "the substrate's own line", "eV": {"r²SCAN": 0.4, "HSE06": 0.42, "PBEsol": 0.4}, "initial-state_part_in_r²SCAN_eV": 0.22, "final-state_part_in_r²SCAN_eV": 0.18}], "in_r²SCAN": {"bader_charge_without_and_with_the_hole_e": [2.51, 2.96], "correction_for_the_hole's_images_already_included_eV": 2.1}}], "agreement_of_the_functionals": {"shifts_whose_sign_they_agree_on": 9, "shifts_whose_sign_they_disagree_on": 0, "their_mean_span": "0.07 eV, or 3% of the shifts' mean size"}, "clean_face's_top_atoms'_binding_energies_in_r²SCAN_eV": ["O bonded to H and 2 Al, 0.0 Å deep: 535.89", "Al bonded to 6 O, 0.9 Å deep: 77.47", "Al bonded to 6 O, 1.2 Å deep: 77.80", "O bonded to 4 Al, 2.2 Å deep: 534.48"], "structure": {"about": "In Å, with z along the outward normal. The atoms with lines are numbered, and the rest of the species and the slab's nearest atoms follow.", "cell_ang": [[12.576, 0.0, 0.0], [-6.288, 10.891, 0.0], [0.0, 0.0, 21.0]], "atoms": ["O1 0.00 0.00 0.00", "F2 -0.55 1.99 2.19", "C3 -0.11 -0.20 1.27", "O4 -0.57 -1.19 1.81", "C5 0.30 0.94 2.25", "Al6 1.07 1.04 -1.19", "Al7 0.16 -1.69 -1.59", "F 0.27 0.50 3.51", "F 1.55 1.42 2.04", "H -0.85 -2.23 0.53", "O 2.60 0.52 -0.39", "O 0.65 2.56 -0.34", "O 0.57 -3.24 -2.49", "O 1.29 -0.45 -2.41", "O -1.41 -1.15 -2.45", "O -1.01 -2.53 -0.39", "O 1.51 -2.13 -0.35", "O 2.17 1.94 -2.47", "O -0.34 1.44 -2.42", "H -1.79 2.36 0.55", "H 2.79 0.70 0.53", "H -2.29 0.12 -0.30", "H 1.39 3.19 -0.30", "H 2.26 -1.51 -0.32", "Al 1.05 0.99 -3.77", "Al 1.94 -3.67 -1.20", "Al -0.74 3.07 -1.54", "Al 3.76 1.50 -1.54", "Al -2.56 -2.10 -1.20", "H -0.62 4.26 0.52", "O -1.92 2.07 -0.35", "H 3.83 2.71 0.52", "O -2.98 -0.57 -0.31"]}, "run_times": ["the ground state of a slab in VASP, in PBEsol and then r²SCAN and then HSE06, with its answer to a field (159 atoms): 2,431 s on 16 vCPUs (AMD EPYC).", "a core hole of a slab in VASP, in PBEsol and then r²SCAN and then HSE06, 7 runs (159 atoms): 910 to 3,321 s each on 16 vCPUs (AMD EPYC, Intel Xeon).", "a core hole of a slab in VASP, in r²SCAN and then HSE06 (159 atoms): 1,486 s on 16 vCPUs (Intel Xeon)."]}